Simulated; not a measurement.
{"formula": "Sc2TeS", "space_group": "R3m", "property": "plasma frequency and Fermi velocity", "method": {"name": "r²SCAN", "program": "The DFT code and BoltzTraP2 26.3.1", "known_error": "In our tests on 28 metals, its plasma frequencies missed the measured ones by 13% in the median and were mostly too high, most of all in the magnets Fe and FeSn, at 1.7 and 2.6 times the measured."}, "notes": ["BoltzTraP2 interpolated the bands from 663 irreducible k-points. The sums over the Fermi surface are at 300 K, without spin–orbit coupling. The plasma frequency is Drude's, unscreened. All electrons are taken to have one mean free path λ, which isn't calculated. Correlations that make electrons heavier are left out."], "caution": "Some of these results are doubtful; see the notes after them.", "structure": {"cell": {"a": 3.809, "c": 20.165}, "sites": [["Sc", "3a", 0, 0, 0], ["Sc", "3a", 0, 0, 0.197], ["Te", "3a", 0, 0, 0.4306], ["S", "3a", 0, 0, 0.6013]], "relaxed_in": "r²SCAN", "starting_structure": "a calculated one from the Alexandria database"}, "values": {"plasma_frequency_eV": 1.02, "rms_fermi_velocity_1e5_m_per_s": 2.72, "resistivity_times_mean_free_path_1e-16_ohm_m2": 136, "lowest_plasma_frequency_eV": 0.74, "highest_plasma_frequency_eV": 1.14, "resistivity_times_mean_free_path_along_best_axis_1e-16_ohm_m2": 112, "resistivity_times_mean_free_path_along_worst_axis_1e-16_ohm_m2": 232}, "ground_state": {"method": "r²SCAN", "program": "dft", "energy_above_hull_meV_per_atom": 41, "magnetic_order": "none"}, "notes_on_the_results": {"notes": ["The plasma frequency is 1.14 eV in the ab plane and 0.74 along c, with a root mean square of 1.02.", "The resistivity times λ is 112 × 10⁻¹⁶ Ω m² in the ab plane and 232 along c, with a harmonic mean of 136.", "In this method it has few carriers, whose number rests on a slight overlap of the bands, so these figures are only rough.", "The remaining notes are on the crystal's structure and ground state.", "The crystal lies 41 meV per atom above another structure of this formula, one built by analogy with a form of Sc₂CTe, in space group P6_3/mmc.", "The ground state's bands, in r²SCAN, touch or overlap only slightly, and that functional can close a real gap."]}, "run_times": {"this_property": ["r²SCAN single point with band energies, 4 runs (4 atoms, 500 k-points): from 9 s (bands at 98 k-points) to 13 s (bands at 320 k-points) on 4 vCPUs (AMD EPYC), summing to 44 s.", "r²SCAN single point with band energies (4 atoms, 500 k-points, bands at 663 k-points): 10 s on 16 vCPUs (AMD EPYC).", "BoltzTraP2, band interpolation and Boltzmann transport, 3 runs (4 atoms, 3 bands): from 2 s (98 irreducible k-points) to 4 s (663 irreducible k-points) on 4 vCPUs (AMD EPYC), summing to 9 s.", "Together these used 6.2 vCPU-minutes."]}}